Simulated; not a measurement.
{"formula": "Cr7C3", "space_group": "Pnma", "property": "a calculation that gave no result", "of": {"calculation": "the phonons' Boltzmann equation", "settings": {"functional": "r2SCAN", "temperature": 300, "grain": 100}}, "method": {"name": "the phonons' Boltzmann equation, for the crystal as relaxed in r²SCAN", "program": "dft"}, "notes": ["Those differ slightly, which adds to the error of any difference between the runs, and can by itself fail a check.", "The remaining notes are on the crystal's structure and ground state.", "r²SCAN puts the magnetic metals Cr, Fe and Co too low in energy beside many of their compounds, so one that has been made can seem unstable, most of all where that element is among its competing phases.", "r²SCAN can give a metal moments that are too large, or that the real one lacks, and can choose the wrong order."], "structure": {"cell": {"a": 4.501, "b": 6.944, "c": 11.961}, "sites": [["Cr", "4c", 0.0566, 0.25, 0.1235], ["Cr", "4c", 0.2561, 0.25, 0.7027], ["Cr", "4c", 0.2704, 0.25, 0.9141], ["Cr", "8d", 0.0485, 0.0642, 0.3103], ["Cr", "8d", 0.2527, 0.0665, 0.5171], ["C", "4c", 0.4584, 0.25, 0.063], ["C", "8d", 0.035, 0.0319, 0.8486]], "relaxed_in": "r²SCAN", "starting_structure": "a measured one from the Crystallography Open Database"}, "ground_state": {"method": "r²SCAN", "program": "dft", "energy_above_hull_meV_per_atom": 77, "magnetic_order": "antiferromagnetic"}, "notes_on_the_results": {"notes": ["The conductivity isn't settled, since in 2 of the first 2 pairs of displaced supercells the electrons settled with other magnetic moments than the crystal's at rest. The supercells have other k-points and another smearing than the ground state, which can change a metal's moments too."]}, "run_times": {"this_calculation": ["Drawing of randomly displaced supercells: 4 s on 4 vCPUs (Intel Xeon).", "r²SCAN single point, 2 runs (200 atoms, 16 k-points, spin-polarised): 28 to 40 min each on 16 vCPUs (AMD EPYC).", "r²SCAN single point (120 atoms, 18 k-points, spin-polarised): 19 min on 16 vCPUs (AMD EPYC).", "r²SCAN single point, with its SCF unconverged (120 atoms, 18 k-points, spin-polarised): 1.8 h on 16 vCPUs (AMD EPYC).", "r²SCAN single point (120 atoms, 18 k-points, spin-polarised): 5.9 h on 32 vCPUs (Intel Xeon).", "Together these used 240 vCPU-hours."]}}